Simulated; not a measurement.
{"property": "capture of carriers at a defect's level", "host": "β-Ga₂O₃", "formula": "Ga2O3", "space_group": "C2/m", "defect": "C on a site of O next to Ca on a site of Ga", "symbol": "C_O–Ca_Ga", "level": "(0/-1)", "method": "Every value is calculated by DFT, and not measured, in our plane-wave PAW DFT code. Each is under its method's name: the screened hybrid HSE06; DD-r²SCAN, which is r²SCAN with a share of 1/ε∞ = 0.265 of unscreened exact exchange; the middle-range hybrid HISS; or plain r²SCAN, whose gap is too narrow. The cell has 170 sites, on r²SCAN's lattice, with one mean-value k-point and smooth cutoffs centred on 510 eV (HSE06 and HISS) and 540 eV (DD-r²SCAN and r²SCAN). Each charge's start came from a search of many sites, shapes and spins in r²SCAN and HSE06, on an earlier build. HSE06 relaxed those starts. To find two states that a downhill path joins, one charge's structure is then given the other charge and relaxed. Each method relaxed both states at those spins, and followed each along the line through the minima, with closed shells kept unpolarised. Lower electronic states were searched for at both minima's structures, and not at the other points. The points take a looser SCF tolerance than the default, which moved a test's energy by under 0.2 meV. Where the carrier leaves its orbital on the defect, the difference of the two curves is extended as a straight line. Levels have Kumagai and Oba's correction (Phys. Rev. B 89, 195205), and count from that method's own band edges. The ions beyond the cell are added, as a second vibration that a point charge displaces, to the relaxation energies, Huang–Rhys factors, light, barriers and cross-sections. Cross-sections follow Alkauskas, Yan and Van de Walle (Phys. Rev. B 90, 075202), on each method's anharmonic curves. All take HSE06's electron–phonon coupling with the bands within 26 meV of the edge, uncorrected for the cell's charge, and a point charge's Sommerfeld factor at HSE06's harmonic mean mass. That analysis is by our own code. There is no spin–orbit coupling, dispersion term, vibrational entropy or narrowing of the gap by vibrations.", "lab_check": {"result": "This kind missed most of the marks that were set before it was compared with measurements. Only its levels passed. The figures are HSE06's, mostly for Si, Ge and GaN, and no gate oxide or silicon nitride was checked.", "levels": "Passed in HSE06 and DD-r²SCAN, and missed in the other two. 55 of 57 were found, and missed by 0.13 eV on average (10% of the gap), and by up to 0.67. DD-r²SCAN's missed by 0.13, HISS's by 0.18 and r²SCAN's by 0.28. Differences within a host missed by 0.14 eV, which is 90% of their mean size, though those over 0.2 eV had the right sign in 93% of pairs. The only three in oxides (Ga₂O₃ and ZnO) were all about 0.4 eV too shallow (34 to 71% of their depth). HSE06's gaps of GaN and AlN are 8% too narrow, and the other hybrids' 5 to 16% too wide. Oxides' gaps may be further off.", "relaxation_energies": "Missed. 20 were too large by 0.17 eV on average (53% of the measured mean), as an offset and not a factor, and the other hybrids' were larger still. In GaN about 0.07 eV of that comes from how the measured ones are defined. Changes within a host were good to 28%, and those over 0.1 eV had the right sign in 96% of pairs. Ten phonon energies were 37% too low, largely as they leave out the ions beyond the cell.", "light": "Missed. All 16 energies were too low, by 0.45 eV on average (17%; DD-r²SCAN's missed by 12% and HISS's by 11%) and by up to 1.3 in ZnO, though changes over 0.2 eV within a host all had the right sign. Ten widths in GaN were within 11% on average, but their order was unreliable.", "cross_sections": "Missed badly. 30 of 44 got a value. The 16 that release under three times their relaxation energy were off by a median factor of 10, and by up to 10⁵. The other 14 were off by a median factor of about 6,000, and by up to 10¹⁰ or more, nearly all too low, as were all 7 at attractive centres.", "barriers": "Missed. The cross-sections' own had a value for only 11, which missed by 0.02 eV on average, or as much as their size. Of the 16 classical barriers on the curves, 8 were under 0.1 eV, and the rest were 0.12 to 2.3 eV. So a high barrier or a small cross-section here doesn't show that the real capture is slow."}, "known_error": "A random sample, of 69 levels of 25 defects, was repeated in HSE06 in a cell about twice as large, at one k-point. In gaps over 2 eV the levels moved by 0.3% of the gap on average, the relaxation energies by 1.5% of their mean and the barriers by 5% of theirs. In narrower gaps those were 1.3%, 7% and 27%, the last mostly in a few cases. Cross-sections typically moved under twofold, but at worst by over 10⁵ (in Ge). By the later, fuller set of those repeats, about one in nine distances between the minima, and one in seven Huang–Rhys factors, moved by 10% or more. Searching 26 crossings in all coordinates changed their barriers by about 20% of their mean, and lowered 5 by over 0.1 eV. In a small cell, VASP's HSE06 repeated 172 sums of the two relaxation energies to 0.3% of their mean in the wider gaps, and to 0.5% in the narrower. In one more it ended in another electronic state, and was 55% higher. A barrier that rests on an extended curve is rough. Searching 61 defects again, with three times the random moves, found a lower state at 7 of their 183 stable charges (4%).", "definitions": "Q is the mass-weighted distance along the straight line from the higher charge's minimum (x = 0) to the lower's (x = 1). A charge's relaxation energy is its energy at the other's structure above its own minimum. Its phonon energy is from the cell's curvature along Q about that minimum, and its Huang–Rhys factor counts the phonons in its relaxation. A barrier on the curves is the least classical energy at which the two states meet, with the carrier at its band's edge. Tunnelling or a crossing off the line can make a real activation energy far lower, and a repulsive centre's field adds to it. Marcus's is (released − λ)²/4λ, for the mean relaxation energy λ, where the two are within twofold. A capture is inverted if it releases more than the final charge's relaxation energy. Light's energies are vertical ones, between the level and that band's edge. They're given where they lie in the gap and both charges keep the carrier on the defect, and don't show that it glows. A width is at half height, for a Gaussian. It takes one vibration along the line for all those in the cell, and so is narrower than they would give wherever soft and stiff ones both take part. A cross-section is for direct capture by many phonons alone, into one final structure, and is the coefficient over √(3kT/m), with the density-of-states mass. It leaves out capture through excited or hydrogen-like states, other vibrations, Auger capture and light, so a real one can be far larger. The carrier is taken to be in its band, though many oxides trap holes by themselves. A host's atom between the sites, with an empty site beside it, has sometimes just swung aside by about 1 Å, with its bonds whole. A small v is a vacancy.", "notes_with_values_in_HSE06_unless_they_name_another_method": ["In this host HSE06 traps a hole with no defect, about 0.24 eV from its band's edge. So a defect binds one only by as much as its level is deeper than that.", "Some of these results are doubtful; see the notes after them."], "band_gap_eV": {"HSE06": 4.21, "DD-r²SCAN": 5.54, "HISS": 5.39, "r²SCAN": 3.02}, "level_above_valence_band_eV": {"HSE06": 4.21, "DD-r²SCAN": 5.11, "HISS": 5.08, "r²SCAN": 3.31}, "distance_between_the_minima_u½Å": {"HSE06": 3.32, "DD-r²SCAN": 3.02, "HISS": 2.81, "r²SCAN": 3.33}, "longest_move_of_an_atom_Å": {"HSE06": 0.31, "DD-r²SCAN": 0.28, "HISS": 0.26, "r²SCAN": 0.31}, "part_of_each_relaxation_energy_from_ions_beyond_the_cell_eV": 0.3, "states": [{"charge": 0, "net_spin_μB": 1, "structure_in_HSE06": "One Ca lies on a 6-fold site of Ga, with 5 O at 2.16 to 2.34 Å and 1 C at 2.58 Å. One C lies 0.88 Å from a 3-fold site of O, with 1 O at 1.41 Å, 2 Ga at 1.95 to 2.06 Å and 1 Ca at 2.58 Å. Those two atoms are 2.58 Å apart. Of the host's other atoms, these have drawn apart: Ga–O from 1.94 to 2.98 Å.", "relaxation_energy_eV": {"HSE06": 1.59, "DD-r²SCAN": 1.6, "HISS": 1.55, "r²SCAN": 1.54}, "phonon_energy_meV": {"HSE06": 31, "DD-r²SCAN": 34, "HISS": 36, "r²SCAN": 30}, "Huang_Rhys_factor": {"HSE06": 46.0, "DD-r²SCAN": 42.0, "HISS": 39.0, "r²SCAN": 45.0}}, {"charge": -1, "net_spin_μB": 0, "structure_in_HSE06": "One Ca lies on a 6-fold site of Ga, with 5 O at 2.17 to 2.37 Å and 1 C at 2.42 Å. One C lies 0.88 Å from a 3-fold site of O, with 1 O at 1.59 Å, 2 Ga at 1.95 to 2.07 Å and 1 Ca at 2.42 Å. Those two atoms are 2.42 Å apart. Of the host's other atoms, these have drawn apart: Ga–O from 1.94 to 2.71 Å.", "relaxation_is_a_rough_one_from_an_extended_curve_in": "r²SCAN", "relaxation_energy_eV": {"HSE06": 1.22, "DD-r²SCAN": 1.31, "HISS": 1.31, "r²SCAN": 1.11}, "phonon_energy_meV": {"HSE06": 29, "DD-r²SCAN": 32, "HISS": 34, "r²SCAN": 28}, "Huang_Rhys_factor": {"HSE06": 35.0, "DD-r²SCAN": 35.0, "HISS": 33.0, "r²SCAN": 33.0}}], "electron_capture": {"reaction": "C_O–Ca_Ga(0) + e⁻ → C_O–Ca_Ga(-1)", "centre": "neutral", "energy_released_eV": {"HSE06": -0.01, "DD-r²SCAN": 0.44, "HISS": 0.32, "r²SCAN": -0.29}, "Marcus's_barrier_eV": {"HSE06": 0.35, "DD-r²SCAN": 0.18, "HISS": 0.22, "r²SCAN": 0.49}, "absorbed_light_that_frees_the_carrier_eV": {"HSE06": 1.58, "DD-r²SCAN": 2.03, "HISS": 1.86, "r²SCAN": 1.25}, "direct_multiphonon_cross_section_at_300_K_cm²": {"HSE06": 2.1e-21, "DD-r²SCAN": 5.1e-18, "HISS": 8.4e-19, "r²SCAN": 4e-24}, "its_range_among_the_hybrids_in_decades": 3.4, "in_HSE06": {"coupling_eV_per_u½Å": 0.019, "coupling_taken_at": "C_O–Ca_Ga(-1)", "Sommerfeld_factor_at_300_K": 1.0, "coefficient_at_300_K_cm³_per_s": 4.7e-14, "cross_section_cm²": {"150 K": "under 1e-24", "450 K": 9.2e-20}, "its_activation_energy_near_300_K_eV": 0.28}}, "hole_capture": {"reaction": "C_O–Ca_Ga(-1) + h⁺ → C_O–Ca_Ga(0)", "centre": "attractive", "energy_released_eV": {"HSE06": 4.21, "DD-r²SCAN": 5.11, "HISS": 5.08, "r²SCAN": 3.31}, "barrier_rests_on_an_extended_curve_in": "HSE06, DD-r²SCAN, HISS and r²SCAN", "Marcus's_barrier_eV": {"HSE06": 1.41, "DD-r²SCAN": 2.3, "HISS": 2.33, "r²SCAN": 0.75}, "emitted_light_eV": {"HSE06": 2.63, "DD-r²SCAN": 3.51, "HISS": 3.53, "r²SCAN": 1.77}, "its_width_at_0_K_eV": {"HSE06": 0.61, "DD-r²SCAN": 0.63, "HISS": 0.63, "r²SCAN": 0.59}, "doubts_on_the_cross_section": "An attractive centre often captures much faster through its hydrogen-like states.", "direct_multiphonon_cross_section_at_300_K_cm²": {"HSE06": "under 1e-24", "DD-r²SCAN": "under 1e-24", "HISS": "under 1e-24", "r²SCAN": 2.3e-19}, "in_HSE06": {"coupling_eV_per_u½Å": 0.012, "coupling_taken_at": "C_O–Ca_Ga(0)", "Sommerfeld_factor_at_300_K": 28.0}}, "agreement_between_methods": {"the_level_lies": {"outside the gap": "HSE06 and r²SCAN", "in the gap's upper half": "DD-r²SCAN and HISS"}, "the_lower_barrier_on_the_curves_is": {"the electron's": "HSE06, DD-r²SCAN and HISS", "neither, within 0.05 eV or both too high": "r²SCAN"}, "the_electron's_capture_is": {"not inverted": "HSE06, DD-r²SCAN, HISS and r²SCAN"}, "the_hole's_capture_is": {"inverted": "HSE06, DD-r²SCAN, HISS and r²SCAN"}, "range_of_λ_among_the_hybrids_as_percent_of_its_mean": 3}, "atoms_in_HSE06": {"orbital_that_takes_the_carrier": "By Löwdin's projections at x = 0.5 and one k-point, which can make like atoms differ, it has 62% on C1 (mostly p) and 10% on O1 (mostly p), and 1% on the half of the atoms that is furthest from the defect.", "bonds_and_near_distances_that_change_most_Å_from_0_to_-1": ["O1–C1 1.412 → 1.588", "Ca1–C1 2.582 → 2.422", "Ga3–O1 2.185 → 2.066", "Ga2–O7 2.044 → 2.155", "O4–Ga4 2.033 → 1.957", "Ga5–O8 1.827 → 1.897"], "columns": "atom | place at x = 0, in Å from the defect's middle | move to x = 1, in Å | moments at x = 0 and 1, in μB | Bader charges likewise", "nearest_atoms": ["Ca1 | -0.46 1.00 0.68 | 0.03 -0.01 0.01 | 0.06 0.00 | 1.57 1.55", "C1 | 0.46 -1.00 -0.68 | 0.18 0.22 0.10 | 0.57 0.00 | -0.41 -0.91", "O1 | 1.73 -1.46 -1.09 | 0.10 -0.13 -0.16 | 0.15 0.00 | -1.25 -1.20", "Ga1 | -0.60 -0.48 -2.23 | 0.07 0.01 0.12 | 0.05 0.00 | 1.76 1.69", "Ga2 | -0.42 -2.05 0.86 | 0.07 0.05 -0.10 | 0.03 0.00 | 1.89 1.81", "O2 | -2.60 1.05 0.41 | 0.01 0.00 0.01 | 0.00 0.00 | -1.36 -1.37", "O3 | -0.01 2.82 -0.47 | 0.02 0.01 0.01 | 0.00 0.00 | -1.36 -1.37", "O4 | 1.58 1.05 1.62 | -0.01 0.05 0.10 | 0.01 0.00 | -1.37 -1.36", "O5 | -0.61 -0.62 2.31 | 0.01 -0.01 0.01 | 0.00 0.00 | -1.36 -1.36", "O6 | -0.62 2.72 2.26 | -0.01 0.02 0.01 | 0.00 0.00 | -1.36 -1.36", "Ga3 | 2.58 -0.32 -2.75 | 0.00 -0.04 0.02 | 0.01 0.00 | 2.04 2.04", "Ga4 | 1.24 2.58 2.91 | -0.01 0.01 0.03 | 0.00 0.00 | 2.05 2.05", "Ga5 | 2.80 1.11 0.24 | -0.18 -0.09 -0.04 | 0.01 0.00 | 1.97 1.95", "O7 | -0.64 -3.52 2.26 | 0.01 -0.01 -0.01 | 0.00 0.00 | -1.35 -1.35", "O8 | 3.76 2.64 0.49 | -0.07 -0.08 -0.01 | 0.00 0.00 | -1.34 -1.35"]}, "curves_in_HSE06": {"columns": "x | Q in u½Å | the cell's energy in eV above its own minimum, of C_O–Ca_Ga(0) | of C_O–Ca_Ga(-1). Brackets mark a point that the curve leaves out, as one charge's electrons are changing their state there or before it, and a dash one that wasn't obtained.", "points": ["-1.50 | -4.99 | 2.624 | –", "-1.11 | -3.67 | 1.406 | (2.717)", "-0.71 | -2.37 | 0.590 | (1.928)", "-0.33 | -1.10 | 0.132 | (1.370)", "0.00 | 0.00 | 0.000 | 0.923", "0.25 | 0.83 | 0.079 | 0.570", "0.50 | 1.66 | 0.319 | 0.266", "0.75 | 2.49 | 0.725 | 0.069", "1.00 | 3.32 | 1.290 | 0.000", "1.36 | 4.51 | 2.338 | 0.149", "1.71 | 5.69 | 3.576 | 0.608", "2.07 | 6.89 | (4.915) | 1.416", "2.43 | 8.08 | – | 2.634"]}, "host_crystal": {"primitive_cell_Å": ["0.0000 3.0398 0.0000", "-1.3888 0.0000 5.6410", "6.1283 -1.5199 0.0022"], "supercell_matrix": [[-2, -2, -1], [-4, 1, 0], [1, -1, -2]], "nearest_image_Å": 12.6, "means_over_directions_in_r²SCAN": {"optical_permittivity": 3.78, "static_permittivity": 11.0, "mean_longitudinal_optical_phonon_meV": 80}, "masses_of_one_band_and_valley_in_HSE06": {"electron": {"density_of_states": 0.27, "harmonic_mean": 0.27}, "hole": {"density_of_states": 3.7, "harmonic_mean": 3.6}}}, "notes_on_the_results": {"notes_with_values_in_HSE06_unless_they_name_another_method": ["This C_O–Ca_Ga(-1) lies 0.22 eV above the lowest that was found at that charge, which lies on site 2 of Ga's 2 kinds (6 O at a mean 2.00 Å in the crystal) and site 3 of O's 3 kinds (3 Ga at a mean 1.87 Å in the crystal). The level between the two charges' lowest states, which needs a change of site, is at 3.99 eV from the valence band's edge.", "C_O–Ca_Ga(-1) is never the lowest charge (a negative U), by at least 0.32 eV: 0 and -2 are equal at 3.68 eV from the valence band's edge, though their lowest states and its own aren't all on one kind of site.", "At the other charge's structure C_O–Ca_Ga(-1) has a lower electronic state than the one whose values are given: by 0.23 eV in HSE06 (net spin 0 μB) and 0.18 eV in DD-r²SCAN (net spin 0 μB).", "In the search for starts this pair at -1 lay above its separated parts at every Fermi level, so there it isn't bound, and would last only while they can't move.", "In HSE06 and r²SCAN the level lies outside the gap, so one of the two charges would give up its carrier to a band."]}, "run_times": ["HSE06 relaxation and search for lower electronic states in our DFT code, 4 runs (170 atoms): 26 to 31 s each on one H100.", "HSE06 in our DFT code: both charges' relaxations, the points of both curves, and the searches for lower electronic states (170 atoms): 204 s on one H100.", "HSE06 relaxation of the perfect supercell, and band edges in the primitive cell, in our DFT code (170 atoms): 19 s on one H200.", "HSE06 electron–phonon couplings with the band edges in our DFT code (170 atoms): 164 s on one H100.", "DD-r²SCAN in our DFT code: both charges' relaxations, the points of both curves, and the searches for lower electronic states (170 atoms): 276 s on one H100.", "DD-r²SCAN relaxation of the perfect supercell, and band edges in the primitive cell, in our DFT code (170 atoms): 17 s on one H200.", "HISS in our DFT code: both charges' relaxations, the points of both curves, and the searches for lower electronic states (170 atoms): 332 s on one H100.", "HISS relaxation of the perfect supercell, and band edges in the primitive cell, in our DFT code (170 atoms): 51 s on one H200.", "r²SCAN in our DFT code: both charges' relaxations, the points of both curves, and the searches for lower electronic states (170 atoms): 1,723 s on 32 vCPUs (Intel Xeon Platinum 8488C).", "r²SCAN relaxation of the perfect supercell, and band edges in the primitive cell, in our DFT code (170 atoms): 20 s on 32 vCPUs (AMD EPYC)."]}